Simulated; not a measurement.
{"formula": "BAs", "space_group": "F-43m", "property": "relaxed structure and ground state", "method": {"name": "PBE+D3", "program": "dft", "in_general": "The crystal is relaxed with density functional theory in a plane-wave PAW code, using PBE+D3, with spin. That is PBE, a GGA functional, with the D3(BJ) correction for dispersion forces. DFT starts from a learned potential's guess (PET-MAD or PET-OMat) where that lies near the starting structure, and from the starting structure too where the guess goes far. A few collinear magnetic orders are tried wherever a moment survives, and the relaxation keeps the starting symmetry unless such an order lowers it. All this is at 0 K, for perfectly ordered crystals, without zero-point energy, spin–orbit coupling or a Hubbard U."}, "values": {"volume_Å3_per_atom": 13.52, "density_g_per_cm3": 5.27, "formation_energy_eV_per_atom": -0.043, "band_gap_eV": 1.18, "least_direct_gap_eV": 3.29, "magnetic_order": "none"}, "structure": {"cell": {"a": 4.764}, "sites": [["B", "4a", 0, 0, 0], ["As", "4c", 0.25, 0.25, 0.25]], "relaxed_in": "PBE+D3", "starting_structure": "a measured one from the Crystallography Open Database", "before_relaxation": {"space_group": "F-43m", "cell": {"a": 4.777}, "sites": [["B", "4a", 0, 0, 0], ["As", "4c", 0.25, 0.25, 0.25]]}}, "measured": ["Measured at an unlisted temperature: a = 4.777 Å (Wyckoff, Crystal Structures, volume 1, 1963; COD 9008833). The relaxed volume is 0.8% smaller."], "notes_on_the_results": {"notes": ["Relaxed BAs: space group F-43m, 2 atoms in the primitive cell, 13.52 Å³ per atom, 5.27 g/cm³", "Neighbours: B has 4 As at 2.06 Å. As has 4 B at 2.06 Å.", "Formation energy: −0.043 eV per atom, from α-rhombohedral B (space group R-3m) and grey As (space group R-3m).", "Magnetism: no moments survive from a start with parallel spins.", "Band gap (PBE+D3): 1.18 eV, indirect, from Γ to a point near k = (0.78, 0, 0). The least direct gap is 3.29 eV, at Γ. Here k is in the reciprocal axes of the conventional cell."]}, "run_times": {"this_calculation": ["PBE+D3 single point, 2 runs (2 atoms): 1 s (7×7×7 k-mesh, spin-polarised) and 1 s (11×11×11 k-mesh) on 4 vCPUs (Intel Xeon).", "PBE+D3 relaxation (2 atoms, 7×7×7 k-mesh, 4 steps): 2 s on 4 vCPUs (Intel Xeon).", "PBE+D3 single point with band energies, 2 runs (2 atoms, 7×7×7 k-mesh): 1 s (bands at 73 k-points) and 1 s (bands at 8 k-points) on 4 vCPUs (Intel Xeon).", "s-dftd3, D3 dispersion energies at several volumes (2 atoms): 1 s on 4 vCPUs (AMD EPYC).", "Together these used 28 vCPU-seconds."]}}